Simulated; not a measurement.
{"formula": "CuTc2O8", "space_group": "P-1", "property": "relaxed structure and formation energy", "method": {"name": "r²SCAN+rVV10", "program": "dft", "known_error": "On layered crystals in our tests, it missed measured formation enthalpies by 0.08 eV per atom and volumes by 1.9% on average. Its competing phases and elements may have used any of our builds. Put on one zero, their energies agreed within 0.13 meV per atom in nine of ten, but about one magnetic run in fifty ended in another state."}, "notes": ["The hull is built from a list of measured and predicted phases of these elements, in the same method. Most of those were relaxed by a learned potential and then loosely by DFT, which in a few left the potential's cell as it was.", "In our tests the cohesive energies of 22 transition metals missed by 0.4 eV per atom on average, and a compound carries its elements' errors in proportion.", "The density takes Tc's mass number as 98.", "A label such as O1 counts that element's sites, in the structure's order.", "The formation energy is relative to fcc Cu, hcp Tc and O₂ molecules.", "Our list of phases has no other structure of this formula, so none was compared.", "r²SCAN binds monovalent Cu in oxides too weakly against divalent Cu and the metal, by about 0.1 eV for each Cu atom in our test against measurement. So it makes Cu₂O unstable against CuO and Cu, though the real one is stable.", "Technetium has no stable isotope, so this crystal is radioactive.", "Its gap is called direct or indirect in the zone of the magnetic cell, which is twice as large as the crystal's primitive cell and folds its bands.", "Without a U, the gap in r²SCAN+rVV10 of a compound with moments on an open d shell can be several times too narrow.", "r²SCAN+rVV10 can choose the wrong magnetic order, or give one to a crystal that really has none."], "structure": {"cell": {"a": 5.477, "b": 5.625, "c": 5.697, "alpha": 92.9, "beta": 90.32, "gamma": 117.38}, "sites": [["Cu", "1a", 0, 0, 0], ["Tc", "2i", 0.3426, 0.7032, 0.7143], ["O", "2i", 0.16, 0.8858, 0.7496], ["O", "2i", 0.2088, 0.4306, 0.8786], ["O", "2i", 0.317, 0.086, 0.2005], ["O", "2i", 0.322, 0.6096, 0.4253]], "relaxed_in": "r²SCAN+rVV10", "before_relaxation": {"source": "a guess, made by putting other elements into another crystal's structure, and relaxing or resizing it with learned potentials", "space_group": "P-1", "cell": {"a": 5.449, "b": 5.705, "c": 6.285, "alpha": 90.94, "beta": 91.12, "gamma": 117.77}, "sites": [["Cu", "1a", 0, 0, 0], ["Tc", "2i", 0.3374, 0.7096, 0.7338], ["O", "2i", 0.1327, 0.8644, 0.7764], ["O", "2i", 0.2105, 0.4199, 0.8665], ["O", "2i", 0.326, 0.081, 0.1745], ["O", "2i", 0.3342, 0.6499, 0.4693]]}}, "values": {"formation_energy_eV_per_atom": -1.339, "energy_above_hull_meV_per_atom": 0, "cohesive_energy_eV_per_atom": 5.0, "band_gap_eV": 1.29, "gap_is_direct": false, "least_direct_gap_eV": 1.3, "density_g_per_cm3": 4.13, "volume_Å3_per_atom": 14.14, "magnetic_order": "antiferromagnetic", "kind_of_order_is_decided_in_this_method": true, "net_moment_μB_per_formula_unit": 0.0, "dimensions_of_bonding": 2, "is_polar": false, "nearest_neighbours_Å": {"Tc–O": 1.69, "Cu–O": 1.91}, "neighbours": {"Cu": "6 O (2 at 1.91, 2 at 1.92 and 2 at 2.30 Å) [CuO₆ octahedron, uneven bonds]", "Tc": "4 O (1 at 1.69, 1 at 1.70 and 2 at 1.74 Å) [TcO₄ tetrahedron]", "O1": "1 Tc at 1.74 Å and 1 Cu at 1.91 Å (Tc–O–Cu 138°)", "O2": "1 Tc at 1.70 Å and 1 Cu at 2.30 Å (Tc–O–Cu 164°)", "O3": "1 Tc at 1.74 Å and 1 Cu at 1.92 Å (Tc–O–Cu 150°)", "O4": "1 Tc at 1.69 Å"}, "shortest_distances_of_other_pairs_Å": {"Cu–Tc": 3.41, "Tc–Tc": 3.96}, "lowest_mixture_of_other_formulas": [{"formula": "Tc2O7", "space_group": "Pbca", "share_of_atoms": 0.654, "formation_energy_eV_per_atom": -1.387, "structure_is_from": "the Materials Project"}, {"formula": "CuTcO4", "space_group": "Cmcm", "share_of_atoms": 0.218, "formation_energy_eV_per_atom": -1.303, "structure_is_from": "Alexandria"}, {"formula": "Cu3O4", "space_group": "P2_1/c", "share_of_atoms": 0.127, "formation_energy_eV_per_atom": -0.712, "structure_is_by_analogy": true}], "energy_above_that_mixture_meV_per_atom": -56}, "notes_on_the_results": {"notes": ["DFT reaches this structure both by itself and after a learned potential has taken the relaxation's first steps. No distortion of lower symmetry was looked for, except any that an order of spins or orbitals brings, so the crystal may be unstable against one.", "Through its 6 O, Cu shares corners with 6 Tc. Through its 4 O, Tc shares corners with 3 Cu.", "The strongest bonds, judged by their lengths, form layers, and the shortest contact between those is O–O at 2.89 Å."]}, "run_times": {"relaxation_and_ground_state": ["The learned potential PET-MAD, first guess at the structure, which DFT may not use (11 atoms): 11 s on 4 vCPUs (Intel Xeon).", "r²SCAN+rVV10 single point, 16 runs (spin-polarised): from 7 s (22 atoms, 24 k-points, light settings) to 28 s (22 atoms, 72 k-points, light settings) on 16 vCPUs (Intel Xeon), summing to 3.0 min.", "r²SCAN+rVV10 single point, 7 runs (11 atoms, 48 k-points, light settings): from 4 s to 17 s (spin-polarised) on 4 vCPUs, summing to 73 s.", "r²SCAN+rVV10 relaxation, 9 runs (spin-polarised): from 6 s (11 atoms, 48 k-points, 2 steps) to 85 s (22 atoms, 160 k-points, 6 steps) on 16 vCPUs (Intel Xeon), summing to 5.0 min.", "r²SCAN+rVV10 single point with band energies, 3 runs (22 atoms, 160 k-points, spin-polarised): from 68 s (bands at 15 k-points) to 99 s (bands at 130 k-points) on 16 vCPUs (Intel Xeon), summing to 4.0 min.", "Together these used 3.3 vCPU-hours."]}}